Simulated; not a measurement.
{"formula": "Pb2ZrTiO6", "space_group": "R3", "property": "elastic stiffness", "method": {"name": "r²SCAN, from the stresses under strains of about 1% with the atoms relaxed, at 0 K", "program": "dft", "known_error": "In our tests of r²SCAN on semiconductors and insulators without moments, the bulk modulus was typically 6% from the measured one (167 crystals), and the shear modulus 4%, mostly too high (57)."}, "notes": ["The constants are the independent ones, in Voigt's notation, with x along a and y in the plane of a and b.", "The first three moduli are a polycrystal's, as Hill's means of Reuss's and Voigt's bounds, and they give the sound speeds and the Debye temperature. The hydrostatic bulk modulus is a single crystal's, in the limit of zero pressure. The minimum conductivity is Cahill's estimate of what vibrations alone would carry in the same solid fully disordered, at high temperature, and isn't the crystal's.", "An elastically stable crystal can still have unstable vibrations.", "The values leave out spin–orbit coupling.", "The remaining notes are on the crystal's structure and ground state.", "In a wide-gap oxide of Ti, V, Nb, Ta, Mo or W, the gap in r²SCAN is typically 0 to 15% below the measured edge of absorption, by our tests.", "With spin–orbit coupling a gap in r²SCAN is usually too narrow, so it needn't be nearer the real one than the gap without."], "caution": "Some of these results are doubtful; see the notes after them.", "structure": {"cell": {"a": 11.489, "c": 14.283}, "sites": [["Pb", "3a", 0, 0, 0], ["Pb", "3a", 0, 0, 0.4888], ["Pb", "9b", 0.0087, 0.5078, 0.9918], ["Pb", "9b", 0.1698, 0.3414, 0.8315], ["Zr", "3a", 0, 0, 0.7219], ["Zr", "9b", 0.1678, 0.3362, 0.5589], ["Ti", "3a", 0, 0, 0.2319], ["Ti", "9b", 0.0055, 0.5021, 0.7296], ["O", "9b", 0.0007, 0.7411, 0.4532], ["O", "9b", 0.0092, 0.2655, 0.9656], ["O", "9b", 0.0145, 0.7642, 0.9597], ["O", "9b", 0.0551, 0.8973, 0.6224], ["O", "9b", 0.0784, 0.1643, 0.1261], ["O", "9b", 0.0984, 0.4255, 0.1273], ["O", "9b", 0.164, 0.0874, 0.2912], ["O", "9b", 0.1784, 0.0735, 0.7905]], "relaxed_in": "r²SCAN", "starting_structure": "a calculated one from the Open Quantum Materials Database"}, "values": {"bulk_modulus_GPa": 91.6, "shear_modulus_GPa": 32.0, "young_modulus_GPa": 86.0, "poisson_ratio": 0.34, "elastically_stable": true, "elastic_constants_GPa": {"C11": 211, "C12": 78.1, "C13": 32.4, "C33": 144, "C44": 16.5, "C14": -23.2, "C15": 1.3}, "density_g_per_cm3": 7.93, "hydrostatic_bulk_modulus_GPa": 88.5, "bulk_modulus_bounds_GPa": [88.5, 94.7], "shear_modulus_bounds_GPa": [15.9, 48.1], "universal_anisotropy_index": 10, "bulk_over_shear_modulus": 2.86, "young_moduli_along_x_y_z_GPa": [108, 108, 137], "linear_compressibilities_along_x_y_z_per_TPa": [2.83, 2.83, 5.65], "longitudinal_sound_speed_km_per_s": 4.12, "transverse_sound_speed_km_per_s": 2.01, "mean_sound_speed_km_per_s": 2.26, "debye_temperature_K": 282, "minimum_lattice_thermal_conductivity_W_per_m_K": 0.79}, "measured": ["Measured on PbZr0.5Ti0.5O3 (alloy): bulk modulus 76 GPa (ceramic, sample possibly porous).", "Measured on PbZr0.5Ti0.5O3 (alloy): shear modulus 30 GPa (ceramic, sample possibly porous)."], "ground_state": {"method": "r²SCAN", "program": "dft", "energy_above_hull_meV_per_atom": 32, "magnetic_order": "none"}, "notes_on_the_results": {"notes": ["The crystal is so anisotropic that its polycrystal's shear modulus, and what follows from that, is only a rough guide.", "The remaining notes are on the crystal's structure and ground state.", "Another structure of this formula, one from the Materials Project in space group P4mm, lies 10 meV per atom below the crystal.", "The ground state's band edges weren't searched for again with spin–orbit coupling, so its gap with that may be too wide."]}, "run_times": {"this_property": ["r²SCAN relaxation in a fixed cell for the elastic constants, 5 runs (40 atoms, 32 k-points): from 33 s (5 steps) to 92 s (7 steps) on 16 vCPUs (AMD EPYC), summing to 6.4 min."]}}